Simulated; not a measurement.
{"formula": "Ca3PdPt6B2", "space_group": "R-3m", "property": "plasma frequency and Fermi velocity", "method": {"name": "r²SCAN", "program": "The DFT code and BoltzTraP2 26.3.1", "known_error": "In our tests on 28 metals, its plasma frequencies missed the measured ones by 13% in the median and were mostly too high, most of all in the magnets Fe and FeSn, at 1.7 and 2.6 times the measured."}, "notes": ["BoltzTraP2 interpolated the bands from 6944 irreducible k-points. The sums over the Fermi surface are at 300 K, without spin–orbit coupling. The plasma frequency is Drude's, unscreened. All electrons are taken to have one mean free path λ, which isn't calculated. Correlations that make electrons heavier are left out."], "values": {"plasma_frequency_eV": 3.22, "rms_fermi_velocity_1e5_m_per_s": 5.81, "resistivity_times_mean_free_path_1e-16_ohm_m2": 29.3, "lowest_plasma_frequency_eV": 2.81, "highest_plasma_frequency_eV": 3.91, "resistivity_times_mean_free_path_along_best_axis_1e-16_ohm_m2": 21.4, "resistivity_times_mean_free_path_along_worst_axis_1e-16_ohm_m2": 35.9}, "structure": {"cell": {"a": 5.494, "c": 22.721}, "sites": [["Ca", "3a", 0, 0, 0], ["Ca", "6c", 0, 0, 0.1434], ["Pd", "3b", 0, 0, 0.5], ["Pt", "18h", 0.1663, 0.8337, 0.3993], ["B", "6c", 0, 0, 0.3322]], "relaxed_in": "r²SCAN", "starting_structure": "a calculated one from the Open Quantum Materials Database"}, "ground_state": {"method": "r²SCAN", "program": "dft", "energy_above_hull_meV_per_atom": 0, "magnetic_order": "none"}, "notes_on_the_results": {"notes": ["The plasma frequency is 2.81 eV in the ab plane and 3.91 along c, with a root mean square of 3.22. On their own k-mesh, these sums have 0.19 states per eV and atom at the Fermi level.", "The resistivity times λ is 35.9 × 10⁻¹⁶ Ω m² in the ab plane and 21.4 along c, with a harmonic mean of 29.3."]}, "run_times": {"this_property": ["r²SCAN single point with band energies (12 atoms, 245 k-points, bands at 48 k-points): 18 s on 4 vCPUs (AMD EPYC).", "r²SCAN single point with band energies, 16 runs (12 atoms, 245 k-points): from 11 s (bands at 132 k-points) to 41 s (bands at 1,119 k-points) on 16 vCPUs, summing to 7.5 min.", "BoltzTraP2, band interpolation and Boltzmann transport, 5 runs (12 atoms): from 6 s (5 bands, 48 irreducible k-points) to 55 s (5 bands, 2,238 irreducible k-points) on 4 vCPUs (AMD EPYC), summing to 88 s.", "BoltzTraP2, band interpolation and Boltzmann transport (12 atoms, 5 bands, 6,944 irreducible k-points): 3.5 min on 32 vCPUs (AMD EPYC).", "Together these used 4.0 vCPU-hours."]}}